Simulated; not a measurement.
{"material": "amorphous Hf₇₆Sc₁₄Ta₁₀ oxide", "nominal_atomic_percent": {"Hf": 25.5, "O": 66.44, "Sc": 4.7, "Ta": 3.36}, "how_its_cells_were_made": "The learned potential PET-MAD-S 1.6 cooled 6 melts of about 100 atoms (starting temperature 4100 to 4500 K) at 89 to 98 K/ps, with its pressure corrected to DFT's, to 45% of their starting temperature, and then to 300 K in a few ps. VASP, in r²SCAN+rVV10 without spin, then relaxed each glass's atoms and volume at 0 K. Springs kept the hot anions from pairing. So fast a quench leaves more disorder than a real glass has, and the composition may really crystallise or unmix.", "cell": "Number 1 of 6. One cell's values scatter about the glass's.", "atoms_in_the_cell": {"Hf": 26, "O": 67, "Sc": 5, "Ta": 3}, "structure": {"method": "A learned potential's quench, last relaxed in r²SCAN+rVV10 by our DFT code.", "cubic_cell_side_angstrom": 10.675, "positions_angstrom": {"Hf": [[2.14, 6.06, 5.02], [0.3, 2.63, 0.14], [5.1, 5.8, 5.55], [2.19, 10.04, 0.32], [5.48, 10.09, 0.87], [0.36, 2.47, 6.47], [10.6, 4.48, 3.02], [3.76, 2.37, 0.06], [7.34, 8.97, 3.6], [3.88, 2.96, 6.74], [9.52, 9.98, 0.76], [4.96, 4.09, 2.81], [1.18, 4.76, 8.28], [10.22, 0.31, 3.7], [9.73, 6.26, 0.18], [7.43, 1.74, 1.42], [7.66, 0.49, 6.39], [5.15, 8.8, 6.14], [0.36, 7.84, 2.95], [2.65, 7.79, 7.87], [5.06, 0.44, 8.38], [7.7, 5.68, 2.89], [8.53, 2.29, 8.75], [2.7, 5.7, 0.29], [2.03, 10.31, 5.4], [6.04, 6.83, 0.21]], "O": [[9.17, 9.13, 2.63], [0.75, 9.42, 1.61], [5.76, 5.92, 2.14], [3.85, 9.94, 4.82], [10.64, 4.43, 6.57], [5.52, 7.7, 4.43], [6.39, 4.79, 4.34], [1.85, 3.89, 10.19], [6.77, 3.41, 2.19], [7.73, 4.06, 8.94], [2.26, 7.44, 3.43], [1.43, 8.99, 6.86], [8.01, 7.21, 4.11], [6.55, 9.69, 7.51], [6.84, 1.92, 5.15], [5.69, 1.56, 0.37], [10.55, 2.82, 8.78], [8.9, 2.26, 6.67], [4.23, 2.35, 8.76], [4.01, 7.07, 0.76], [9.67, 8.28, 7.63], [8.86, 2.17, 0.02], [10.61, 2.13, 4.51], [4.69, 1.04, 6.52], [2.31, 1.76, 5.53], [1.3, 6.45, 6.96], [5.4, 5.51, 9.53], [8.11, 5.46, 6.63], [1.06, 2.89, 2.18], [8.96, 10.66, 8.2], [0.16, 6.34, 4.56], [3.4, 4.89, 6.25], [6.81, 1.43, 8.18], [2.01, 1.38, 0.34], [6.42, 0.33, 2.64], [7.55, 6.92, 9.14], [2.64, 6.12, 9.05], [5.91, 8.74, 10.06], [0.53, 0.47, 6.94], [3.91, 5.63, 3.81], [9.38, 8.28, 10.43], [3.98, 0.06, 10.11], [3.69, 9.52, 1.67], [8.82, 10.4, 4.95], [2.05, 3.08, 7.53], [10.13, 4.29, 0.98], [9.34, 1.02, 2.08], [5.84, 6.97, 7.02], [3.99, 9.36, 7.75], [1.69, 4.21, 4.13], [10.29, 5.7, 9.06], [6.22, 8.45, 1.97], [0.54, 9.28, 4.42], [6.4, 10.04, 5.08], [0.13, 0.07, 10.02], [3.95, 4.21, 1.01], [3.79, 2.1, 2.35], [1.06, 6.58, 1.01], [1.65, 8.89, 9.35], [5.78, 4.21, 6.84], [7.83, 6.02, 0.84], [8.85, 4.19, 3.84], [1.69, 0.55, 3.46], [4.25, 2.91, 4.52], [9.73, 6.3, 2.37], [7.63, 10.43, 0.23], [3.51, 7.4, 6.0]], "Sc": [[7.72, 3.7, 5.54], [7.75, 8.93, 9.04], [9.89, 6.4, 6.52], [4.26, 7.59, 2.79], [5.24, 0.96, 4.36]], "Ta": [[0.07, 9.73, 8.18], [6.77, 5.46, 8.17], [2.31, 2.36, 3.59]]}}, "density": {"method": "The volume that VASP's r²SCAN+rVV10 gave after the learned potential's quench.", "known_error": "It was 4% from the measured density (root mean square) in 45 oxide glasses and dense films.", "g_per_cm3": 8.85}, "thermal_conductivity": {"method": "Calculated by the harmonic theory of Allen and Feldman, in r²SCAN+rVV10 without spin, by our plane-wave PAW DFT code. That relaxed the cell's atoms again at its volume, to 0.003 eV/Å, and found its force constants by perturbation theory, at 500 eV and Γ. They were interpolated to 4×4×4 wavevectors, with the long-ranged forces of the Born charges. A mode's diffusivity sums its couplings to the others by the heat flux, and we gave that sum's delta function a Gaussian's standard deviation of 1.1 meV, which is four spacings of the lower half of the modes. The modes have Bose–Einstein statistics, and the structure is frozen at every temperature. Anharmonicity, the long free paths of sound waves, any electrons' heat and a film's interfaces are left out.", "known_error": "It usually reads low, and it failed its check on films. For about 55 bulk oxide glasses at room temperature, it gave a median 0.8 of the measured value, and 0.65 to 1.1 for eight in ten. About a quarter of those were measured as diffusivities, which we multiplied by our own heat capacities. For 19 oxide and nitride films the median was 0.8 too, but that range was 0.5 to 1.6, and it predicted the changes between one laboratory's films no better than assuming none. In–Zn and In–Ga–Zn oxides read 0.45 to 0.75, and no oxide of Hf or Zr could be checked. Other temperatures are nearly unchecked, and the cold values can be much lower still, as Si₃N₄'s was at 100 K.", "at_300_k_w_per_m_k": 0.89, "along_x_y_and_z_at_300_k_w_per_m_k": [0.926, 0.876, 0.867], "by_temperature_w_per_m_k": {"100 K": 0.425, "150 K": 0.593, "200 K": 0.723, "250 K": 0.82, "300 K": 0.89, "400 K": 0.978, "500 K": 1.03, "600 K": 1.06}}, "dielectric_response": {"method": "Perturbation theory in r²SCAN+rVV10 by our DFT code, on a shifted 2×2×2 mesh, with the ions' part from the harmonic modes at Γ. One soft mode can dominate that part in a cell.", "known_error": "These weren't themselves checked against measurements. In 356 oxide cells both constants were a median 2% above those of a method in VASP, whose static constant erred by about 25% against measured oxides. That one was 1.6 to 1.8 times too high for five of nine films with much La or Zr, and only 0.4 to 0.6 of the four highest measured constants, those of Nb₂O₅, SrTa₂O₆, LaLuO₃ and a bismuth borate.", "electronic_dielectric_constant": 4.5, "static_dielectric_constant": 21.4, "mean_born_charges_e": {"Hf": 5.02, "O": -2.51, "Sc": 4.04, "Ta": 5.89}}, "run_times": ["r²SCAN+rVV10 relaxation, perturbation theory with a field and Allen–Feldman sums in our DFT code (101 atoms): 1,036 s on 16 vCPUs (AMD EPYC)."]}